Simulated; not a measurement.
{"formula": "Rb3AcU2Te6", "space_group": "C2/m", "property": "effective masses", "method": {"name": "r²SCAN+rVV10 without spin–orbit coupling or phonons, as the bare bands' conductivity masses, averaged over each edge's carriers at 300 K", "program": "The DFT code and BoltzTraP2 26.3.1"}, "notes": ["A carrier's mass is the harmonic mean over directions.", "The distance to the next band is the least at one k-point, among the states within 0.1 eV of the edge.", "A density-of-states mass is that of one band with both spins which would hold as many carriers.", "The moments are held in their order, which a real crystal may have lost at 300 K. Another order, even of nearly the same energy, can halve or double a heavy mass.", "Values are capped at 50 mₑ. A heavier mass is only rough, and the interpolation's noise can make it far too light.", "In reality an actinide's 5f bands are much changed by spin–orbit coupling and by correlation, which are left out, so the figures for any edge that is made of them are only a rough guide.", "Coordinates of k are in the reciprocal axes of the conventional cell.", "The remaining notes are on the crystal's structure and ground state.", "A partly filled 5f shell has several states in r²SCAN, and a calculation can end in one that is up to 0.1 eV per atom above the lowest, with another gap and another ranking of the magnetic orders.", "The ground state's moments on uranium are the spins alone, without the orbital moments that spin–orbit coupling brings. The real moments on uranium, and their order, may be quite different, or they may vanish.", "The ground state's two gaps alone don't show whether spin–orbit coupling has inverted the bands.", "With spin–orbit coupling a gap in r²SCAN+rVV10 is usually too narrow, unless the bands are inverted, so it needn't be nearer the real one than the gap without.", "r²SCAN+rVV10 can choose the wrong magnetic order, or give one to a crystal that really has none."], "caution": "Some of these results are doubtful; see the notes after them.", "values": {"electron_mass_mₑ": 0.46, "electron_masses_by_direction_mₑ": {"along b": 0.38, "at 2° from a": 0.4, "at 2° from the normal to the ab plane": 0.68}, "electron_density_of_states_mass_mₑ": 0.71, "effective_density_of_conduction_states_at_300_K_per_cm3": 1.5e+19, "conduction_bottom_at": "zone-boundary point k = (0, 1, 0)", "distance_to_the_next_conduction_band_of_its_spin_eV": 0.19, "distance_to_the_conduction_bottom_of_the_other_spin_eV": 0.29, "hole_mass_mₑ": 9.3, "hole_masses_by_direction_mₑ": {"along a": 6.2, "along b": 6.4, "normal to the ab plane": "over 50"}, "hole_density_of_states_mass_mₑ": 10, "effective_density_of_valence_states_at_300_K_per_cm3": 8.3e+20, "valence_top_at": "near k = (0.67, 0, −0.4)", "distance_to_the_next_valence_band_of_its_spin_eV": 0.0, "distance_to_the_valence_top_of_the_other_spin_eV": 1.51}, "structure": {"cell": {"a": 8.148, "b": 14.113, "c": 8.869, "beta": 107.86}, "sites": [["Rb", "2a", 0, 0, 0], ["Rb", "4g", 0, 0.3365, 0], ["Ac", "2d", 0, 0.5, 0.5], ["U", "4h", 0, 0.1671, 0.5], ["Te", "4i", 0.2255, 0, 0.7099], ["Te", "8j", 0.2428, 0.3278, 0.7111]], "relaxed_in": "r²SCAN+rVV10", "starting_structure": "a calculated one from the Alexandria database"}, "ground_state": {"method": "r²SCAN+rVV10", "program": "dft", "energy_above_hull_meV_per_atom": 4, "magnetic_order": "ferromagnetic", "kind_of_order_is_decided_in_this_method": false}, "notes_on_the_results": {"notes": ["Spin–orbit coupling, which is left out, takes much of r²SCAN+rVV10's gap, so the real masses may be far from these, and even several times lighter.", "Holes, whose edge lies at a point near k = (0.67, 0, −0.4): 6.19 mₑ along a, 6.44 along b and 190 normal to the ab plane, with a harmonic mean of 9.32. Their density-of-states mass, that of one band with both spins which would hold as many carriers as all their valleys do, is 10.3 mₑ. Two bands of one spin meet at the edge, to within 5 meV. The other spin's edge lies about 1.51 eV lower.", "HSE06 puts the conduction bottom at zone-boundary point k = (0.5, 0.5, −0.5), so the electrons' masses may differ from these.", "HSE06 puts the valence top at Γ, so the holes' masses may differ from these.", "The gap of these bands, 0.45 eV, is well under HSE06's, 0.98, so their edges may be other states than the real ones, or have other shapes.", "The remaining notes are on the crystal's structure and ground state.", "The magnetic order is undecided, since the lowest states are too close to rank with confidence.", "The gap depends on the order: in r²SCAN+rVV10 and on the same k-points, another state, with opposed spins and no net moment, has a gap that is 0.09 eV wider.", "In r²SCAN+rVV10, a gap as narrow as this crystal's is often half the real one, or less."], "on_the_method": {"known_error": "We have no test on magnets or on bands as narrow as its holes', whose masses depend strongly on the functional, and whose real carriers often hop as small polarons."}}, "run_times": {"this_property": ["r²SCAN+rVV10 single point with band energies, 7 runs (12 atoms, 100 k-points, spin-polarised): from 6.5 min (bands at 261 k-points) to 13 min (bands at 209 k-points) on 16 vCPUs (Intel Xeon), summing to 67 min.", "BoltzTraP2, band interpolation and Boltzmann transport (12 atoms, 11 bands, 741 irreducible k-points): 21 s on 4 vCPUs (AMD EPYC).", "Together these used 18 vCPU-hours."]}}